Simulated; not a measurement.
{"formula": "Al5C3N", "space_group": "P6_3mc", "property": "spin–orbit splittings at the band edges", "method": {"name": "r²SCAN with spin–orbit coupling", "program": "dft", "known_error": "In our tests on 11 semiconductors with no atom heavier than tellurium, r²SCAN's split-off energies were typically 5% under the measured ones (in Carrier and Wei, arXiv:cond-mat/0403409), while its gaps are usually too narrow, and its spin splittings have had only one test against measurement (Sakano et al., arXiv:1205.3005)."}, "notes": ["The bands, and so the gap, were made self-consistent with spin–orbit coupling, with no atom moved.", "The remaining notes are on the crystal's structure and ground state.", "A real form can lie above another if it is made at high pressure or temperature. DFT can also misrank two forms, as r²SCAN puts rutile above anatase, and hcp Co above bcc.", "The gap in r²SCAN is typically 20 to 30% too narrow, by our tests."], "caution": "The crystal's structure or ground state is in some doubt; see the notes after the results.", "structure": {"cell": {"a": 3.289, "c": 21.682}, "sites": [["Al", "2a", 0, 0, 0], ["Al", "2a", 0, 0, 0.1883], ["Al", "2b", "1/3", "2/3", 0.0846], ["Al", "2b", "1/3", "2/3", 0.3028], ["Al", "2b", "1/3", "2/3", 0.8946], ["C", "2a", 0, 0, 0.0985], ["C", "2a", 0, 0, 0.3455], ["C", "2b", "1/3", "2/3", 0.9817], ["N", "2b", "1/3", "2/3", 0.218]], "relaxed_in": "r²SCAN", "starting_structure": "a measured one from the Crystallography Open Database"}, "values": {"r²SCAN_gap_without_the_coupling_eV": 1.15, "r²SCAN_gap_with_the_coupling_eV": 1.15, "valence_top_at": "Γ", "conduction_bottom_at": "M", "valence_spin_splitting_meV": 0, "valence_spin_splitting_coefficient_α_eV_Å": "under 0.05", "conduction_spin_splitting_meV": 0, "conduction_spin_splitting_coefficient_α_eV_Å": "under 0.05"}, "measured": ["Measured on Al5C3N (alloy, P63/mmc): band gap 2.2 eV."], "ground_state": {"method": "r²SCAN", "program": "dft", "energy_above_hull_meV_per_atom": 54, "magnetic_order": "none"}, "notes_on_the_results": {"notes": ["Without the coupling, neither edge is a threefold level that lies clear of the other bands, so no split-off energy is given.", "Spins at the valence edge: the band's two branches lie within 1 meV of each other. Near Γ they have no splitting that is linear in k, or one with a coefficient under 0.05 eV Å.", "Spins at the conduction edge: the band's two branches lie within 1 meV of each other. Near M they have no splitting that is linear in k, or one with a coefficient under 0.05 eV Å.", "The remaining notes are on the crystal's structure and ground state.", "Another structure of this formula, one from the Materials Project in space group P6_3/mmc, lies 8 meV per atom below the crystal."]}, "run_times": {"this_property": ["r²SCAN+SOC single point with band energies (18 atoms, 98 k-points, with a search for the band edges): 51 s on 16 vCPUs (AMD EPYC)."]}}